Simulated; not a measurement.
{"formula": "ScPuCl6", "space_group": "C2/m", "property": "relaxed structure and formation energy", "method": {"name": "r²SCAN+rVV10", "program": "dft", "known_error": "On compounds of Pa to Cm in our tests, with or without rVV10, it missed over 50 measured formation enthalpies by 0.07 to 0.08 eV per atom and 147 volumes by 2.2% on average."}, "notes": ["A learned potential took the relaxation's first steps, and DFT finished it. No distortion of lower symmetry was looked for, except any that an order of spins or orbitals brings, so the crystal may be unstable against one.", "The values with spin–orbit coupling rest on a further run, with no atom moved and the spins started along c. All the others leave it out. With Pa to Cm we haven't tested the coupling's effect on the formation energy against measurement, and it can differ much between functionals and between programs.", "The hull is built from a list of measured and predicted phases of these elements, in the same method. Most of those were relaxed by a learned potential and then loosely by DFT, which in a few left the potential's cell as it was.", "In our tests the cohesive energies of 22 transition metals missed by 0.4 eV per atom on average, and a compound carries its elements' errors in proportion.", "In our tests the cohesive energies of Th to Cm missed by up to 1 eV per atom.", "The density takes Pu's mass number as 244.", "A label such as Cl1 counts that element's sites, in the structure's order.", "Our list of phases has no other structure of this formula, so none was compared.", "A partly filled 5f shell has several states in r²SCAN, and a calculation can end in one that is up to 0.1 eV per atom above the lowest, with another gap and another ranking of the magnetic orders.", "The moments on plutonium are the spins alone, without the orbital moment, which opposes the spin and is usually as large or larger. The real moments on plutonium, and their order, may be quite different, or they may vanish. With five 5f electrons plutonium's real moment is about 1 μB at most, and with six it is zero, so a larger spin here doesn't mean a larger real moment.", "Plutonium has no stable isotope, so this crystal is radioactive.", "With spin–orbit coupling a gap in r²SCAN+rVV10 is usually too narrow, so it needn't be nearer the real one than the gap without.", "r²SCAN+rVV10 can choose the wrong magnetic order, or give one to a crystal that really has none."], "caution": "Some of these results are doubtful; see the notes after them.", "values": {"formation_energy_eV_per_atom": -2.442, "energy_above_hull_meV_per_atom": 70, "cohesive_energy_eV_per_atom": 4.42, "band_gap_eV": 0.97, "gap_is_direct": false, "least_direct_gap_eV": 0.99, "density_g_per_cm3": 3.82, "volume_Å3_per_atom": 27.24, "magnetic_order": "ferromagnetic", "kind_of_order_is_decided_in_this_method": false, "net_moment_μB_per_formula_unit": 5.0, "formation_energy_with_spin_orbit_eV_per_atom": -2.43, "band_gap_with_spin_orbit_eV": 0.77, "dimensions_of_bonding": 2, "is_polar": false, "nearest_neighbours_Å": {"Sc–Cl": 2.48, "Pu–Cl": 2.7}, "neighbours": {"Sc": "6 Cl (2 at 2.48 and 4 at 2.49 Å) [ScCl₆ octahedron]", "Pu": "6 Cl (2 at 2.70 and 4 at 2.74 Å) [PuCl₆ octahedron, angles 78 to 102°]", "Cl1": "1 Sc at 2.48 Å and 1 Pu at 2.70 Å", "Cl2": "1 Sc at 2.49 Å and 1 Pu at 2.74 Å"}, "shortest_distances_of_other_pairs_Å": {"Sc–Pu": 3.92}, "lowest_mixture_of_other_formulas": [{"formula": "PuCl3", "space_group": "P6_3/m", "share_of_atoms": 0.5, "formation_energy_eV_per_atom": -2.514, "structure_is_from": "the Materials Project"}, {"formula": "ScCl3", "space_group": "R-3", "share_of_atoms": 0.5, "formation_energy_eV_per_atom": -2.51, "structure_is_from": "the Materials Project"}], "energy_above_that_mixture_meV_per_atom": 70}, "structure": {"cell": {"a": 6.57, "b": 10.75, "c": 6.414, "beta": 105.82}, "sites": [["Sc", "2a", 0, 0, 0], ["Pu", "2d", 0, 0.5, 0.5], ["Cl", "4i", 0.2517, 0, 0.7728], ["Cl", "8j", 0.2186, 0.1602, 0.24]], "relaxed_in": "r²SCAN+rVV10", "before_relaxation": {"source": "a calculated one from the Alexandria database", "space_group": "C2/m", "cell": {"a": 6.57, "b": 12.353, "c": 6.509, "beta": 106.18}, "sites": [["Sc", "2a", 0, 0, 0], ["Pu", "2d", 0, 0.5, 0.5], ["Cl", "4i", 0.2427, 0, 0.7627], ["Cl", "8j", 0.2287, 0.1401, 0.2345]]}}, "notes_on_the_results": {"notes": ["Another state ties with parallel spins, which are shown by convention.", "The lowest orders that were compared lie within 1 meV per magnetic atom of each other, so in this method the crystal would order only below about 10 K, if at all, unless other pairs of spins couple more strongly.", "Through its 6 Cl, Sc shares edges with 2 Pu, and corners with 2 Pu. Through its 6 Cl, Pu shares edges with 2 Sc, and corners with 2 Sc.", "The strongest bonds, judged by their lengths, form layers, and the shortest contact between those is Cl–Cl at 3.66 Å.", "The formation energy is relative to hcp Sc (ferromagnetic in r²SCAN+rVV10, unlike the real metal; the moments lower that metal by about 40 meV per Sc atom), distorted δ-Pu (not its usual form, antiferromagnetic in r²SCAN+rVV10, unlike the real metal) and Cl₂ molecules.", "The magnetic order is undecided, since the lowest states are too close to rank with confidence.", "The gap depends on the order: in r²SCAN+rVV10 and on the same k-points, another state, with opposed spins and no net moment, has a gap that is 0.07 eV wider.", "The band gap is indirect, from the zone-boundary point k = (0.5, 0.5, −0.5) to the zone-boundary point k = (0, 0, 0.5). Both edges of the gap belong to the majority spin. The least direct gap within one spin lies at the zone-boundary point k = (0, 0, 0.5). r²SCAN puts the filled 5f levels of plutonium too high and the empty ones too low, so the real gap may be much wider than r²SCAN's, as it was by 1.5 to 2 eV in our tests of three dioxides. Here k is in the reciprocal axes of the conventional cell."]}, "run_times": {"relaxation_and_ground_state": ["The learned potential PET-OMat, first guess at the structure, which DFT may not use (8 atoms): 9 s on 4 vCPUs (Intel Xeon).", "r²SCAN+rVV10 single point, 5 runs (8 atoms, spin-polarised): from 47 s (84 k-points, light settings) to 74 s (36 k-points) on 4 vCPUs (Intel Xeon), summing to 4.6 min.", "r²SCAN+rVV10 single point, 14 runs (spin-polarised): from 9 s (8 atoms, 120 k-points, light settings) to 49 s (16 atoms, 64 k-points, light settings) on 16 vCPUs, summing to 5.2 min.", "r²SCAN+rVV10 relaxation, 6 runs (spin-polarised): from 44 s (8 atoms, 84 k-points, 2 steps) to 2.6 min (8 atoms, 36 k-points, 13 steps) on 16 vCPUs (Intel Xeon), summing to 7.7 min.", "r²SCAN+rVV10 single point with band energies, 3 runs (8 atoms, 192 k-points, spin-polarised): from 26 s (bands at 194 k-points) to 66 s (bands at 15 k-points) on 16 vCPUs, summing to 2.4 min.", "r²SCAN+rVV10 single point with band energies (8 atoms, 60 k-points, bands at 14 k-points, spin-polarised): 1.7 min on 4 vCPUs (Intel Xeon).", "r²SCAN+rVV10+SOC single point with band energies, 2 runs (8 atoms, 60 k-points): 6.2 min (with a search for the band edges over many further k-points) and 6.6 min (bands at 14 k-points) on 16 vCPUs (Intel Xeon).", "Together these used 7.9 vCPU-hours."]}}